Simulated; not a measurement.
{"formula": "CaLa3Mn4O10", "space_group": "Pc", "property": "refractive index and optical absorption", "method": {"name": "r²SCAN+U by independent particles, moved to HSE06's gap, without excitons, local fields, phonons or spin–orbit coupling", "program": "dft", "known_error": "We have no test on magnets, and in our tests on 54 other crystals with direct gaps over 1.2 eV, it missed the refractive index measured below the gap by 3% on average."}, "notes": ["In a magnet one shift for all transitions is crude, and those within an ion's own shell, which colour many such crystals, are missing. r²SCAN+U misplaces the f levels of La, so the transitions from or to them are unreliable.", "The onsets share the error of HSE06's gap. In our tests on 44 magnetic insulators of 3d metals, HSE06 missed the measured gap, mostly an edge of absorption, by 0.7 eV on average, and was usually too wide.", "Coordinates of k are in the reciprocal axes of the conventional cell.", "The remaining notes are on the crystal's structure and ground state.", "In our tests on oxides, the gap in r²SCAN with a U missed measured ones by 0.5 eV on average, and was about as often too wide as too narrow.", "r²SCAN+U can choose the wrong magnetic order, or give one to a crystal that really has none."], "values": {"refractive_index_at_long_wavelengths": 2.23, "electronic_permittivity": 4.97, "refractive_index_at_589_nm": 2.39, "refractive_index_at_589_nm_by_polarisation": {"along a": 2.41, "along b": 2.65, "perpendicular to the ab plane": 2.11}, "birefringence_at_long_wavelengths": 0.287, "birefringence_at_589_nm": 0.538, "abbe_number": null, "onset_of_direct_absorption_at_1_per_μm_eV": 2.01, "onset_above_band_gap_eV": 0.2, "onset_of_direct_absorption_at_10_per_μm_eV": 2.01, "direct_absorption_at_589_nm_per_μm": 37, "efficiency_of_an_ideal_solar_cell_0.5_μm_thick_by_direct_absorption_percent": 19.7}, "structure": {"cell": {"a": 5.644, "b": 5.545, "c": 16.963, "beta": 108.89}, "sites": [["Ca", "2a", -0.0085, 0.2154, -0.0009], ["La", "2a", 0.2523, 0.22, 0.2684], ["La", "2a", 0.4599, 0.2771, 0.5006], ["La", "2a", 0.735, 0.2768, 0.7762], ["Mn", "2a", 0.0632, 0.3012, 0.6336], ["Mn", "2a", 0.3628, 0.2515, 0.8899], ["Mn", "2a", 0.6531, 0.2061, 0.1317], ["Mn", "2a", 0.8645, 0.2483, 0.3897], ["O", "2a", -0.0019, 0.3324, 0.1325], ["O", "2a", 0.0538, 0.0242, 0.868], ["O", "2a", 0.081, 0.2011, 0.5236], ["O", "2a", 0.1146, 0.457, 0.3664], ["O", "2a", 0.2952, 0.2259, 0.7501], ["O", "2a", 0.4109, 0.2913, 0.0203], ["O", "2a", 0.6006, 0.038, 0.3999], ["O", "2a", 0.6383, 0.2851, 0.2457], ["O", "2a", 0.6735, 0.4757, 0.9057], ["O", "2a", 0.7206, 0.1651, 0.6374]], "relaxed_in": "r²SCAN+U (U = 1.7 eV on Mn)", "starting_structure": "a calculated one from the Materials Project"}, "ground_state": {"method": "r²SCAN+U", "program": "dft", "energy_above_hull_meV_per_atom": 35, "magnetic_order": "antiferromagnetic"}, "notes_on_the_results": {"notes": ["Every transition is moved up by 0.99 eV, which makes the least direct gap 2.01 eV, as in HSE06. The band gap in HSE06 is 1.80 eV, and without phonons nothing is absorbed between the two.", "The transition across r²SCAN+U's least direct gap, at the zone-boundary point k = (0.5, 0.5, −0.5), is forbidden or nearly so: its Kane energy 2|p|²/m is under 0.01 eV. No transition at that point up to 3.0 eV higher has a mean Kane energy of 1 eV. But absorption is strong just above that gap, so the transition across the least direct gap doesn't describe the edge.", "Some polarisation reaches 1 per μm at 2.01 eV, and at 3.41 eV all of them do, a spread of 1.40 eV. The first polarisation lies along a and the last at 34° from c, 75° apart.", "Up to 9 eV, the mean ε₂, smoothed by 0.1 eV, has peaks of 6.1 at 2.1 eV and 0.53 at 3.5 eV.", "Light of 589 nm lies above the direct gap, so the index there is the real part of a complex one, which we haven't tested and which can change fast with the wavelength. The mean index doesn't rise from 656 nm to 486, where it is 2.80 and 2.01, so it has no Abbe number.", "The mean indices, the absorption, its onsets and the efficiency are from n and k averaged over the three principal polarisations, whose permittivities are the eigenvalues of the complex tensor. The electronic permittivity is the mean of those eigenvalues in the static limit, and so needn't be the mean index squared. At 589 nm the three polarisations have indices of 2.11, 2.41 and 2.65, and coefficients 4πk/λ of 0.01, 53 and 57 per μm. The onsets that are given for single polarisations are for linear ones, which needn't be these. Where the polarisations differ much, a real film or powder can be far from their mean, depending on its grains' size and orientation. Strong transitions at lower photon energies push at least one polarisation's ε₁ near or below zero there. Local fields and those transitions' lifetimes would move and weaken that resonance, so the values at this wavelength are only rough.", "Sunlight (AM1.5G) offers 19.5 mA/cm² above the band gap of 1.80 eV, of which a film 500 nm thick on a mirror, with no reflection at its front, absorbs 14.3 by direct transitions. With only the radiative loss of a perfect absorber with that gap, a film's efficiency would be 19.7%."]}, "run_times": {"this_property": ["HSE06 single point with band energies (36 atoms, 18 k-points, bands at 10 k-points, spin-polarised): 4.5 min on 32 vCPUs (Intel Xeon).", "r²SCAN+U single point with independent-particle optics (36 atoms, 105 k-points, 393 bands, k·p interpolation between the k-points, spin-polarised): 9.2 min on 16 vCPUs (AMD EPYC).", "r²SCAN+U single point with independent-particle optics (36 atoms, 105 k-points, 1 k-point for the optics, 168 empty bands, spin-polarised): 37 min on 16 vCPUs (AMD EPYC).", "Together these used 15 vCPU-hours."]}}